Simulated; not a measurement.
{"formula": "WSeS", "space_group": "P-6m2", "property": "band gap under pressure", "method": {"name": "r²SCAN+rVV10, from cells of slightly less and more volume with the shape and atoms relaxed, at 0 K", "program": "dft", "known_error": "In our tests of r²SCAN on nine mostly stiff crystals without moments, the gap's dE/d ln V was on average 1.0 eV from the measured one and its dE/dP 7 meV per GPa, though a soft crystal's error per GPa can be many times that."}, "notes": ["Its molecules, chains or layers are only weakly bound to one another, so the modulus, and any slope per GPa, is rough.", "The slopes leave out spin–orbit coupling, which can change them.", "The remaining notes are on the crystal's structure and ground state.", "With spin–orbit coupling a gap in r²SCAN+rVV10 is usually too narrow, so it needn't be nearer the real one than the gap without."], "caution": "The crystal's structure or ground state is in some doubt; see the notes after the results.", "values": {"gap_slope_with_pressure_meV_per_GPa": -24.9, "gap_slope_with_log_volume_eV": 1.02, "least_direct_gap_slope_with_log_volume_eV": -1.51, "hydrostatic_bulk_modulus_GPa": 40.8}, "structure": {"cell": {"a": 3.232, "c": 12.826}, "sites": [["W", "1a", 0, 0, 0], ["W", "1d", "1/3", "2/3", 0.5], ["Se", "2g", 0, 0, 0.3682], ["S", "2h", "1/3", "2/3", 0.1203]], "relaxed_in": "r²SCAN+rVV10", "starting_structure": "a calculated one from the Alexandria database"}, "ground_state": {"method": "r²SCAN+rVV10", "program": "dft", "energy_above_hull_meV_per_atom": 13, "band_gap_eV": 0.84, "band_gap_with_spin_orbit_eV": 0.73, "magnetic_order": "none"}, "notes_on_the_results": {"notes": ["With 2% less and more volume (steps of 0.02 in ln V), and the shape and atoms relaxed, the pressure changes by +0.93 and −0.70 GPa, which is a bulk modulus of 40.8 GPa. Each 1% of volume changes a by 0.11% and c by 0.78%.", "The r²SCAN+rVV10 gap changes by −24 meV when squeezed and by +17 meV when stretched, so dE/d ln V is 1.02 eV and dE/dP is −24.9 meV per GPa.", "The least direct gap changes by +30 meV when squeezed and by −31 meV when stretched, so its dE/d ln V is −1.51 eV and its dE/dP is 37.0 meV per GPa.", "The remaining notes are on the crystal's structure and ground state.", "The crystal's relaxation began in space group P3m1 with 6 atoms in the primitive cell, and ended within 0.03 Å of the higher symmetry of space group P-6m2.", "At its size, the gap in r²SCAN+rVV10 is typically 20 to 40% too narrow, by our tests, and can be under half the real one."]}, "run_times": {"this_property": ["r²SCAN+rVV10 relaxation in a fixed cell, 5 runs (6 atoms, 432 k-points): from 13 s (1 step) to 20 s (4 steps) on 4 vCPUs (AMD EPYC), summing to 81 s.", "r²SCAN+rVV10 single point with band energies, 3 runs (6 atoms, 300 k-points, bands at 45 k-points): 7 to 11 s each on 4 vCPUs (AMD EPYC), summing to 29 s.", "Together these used 7.3 vCPU-minutes."]}}